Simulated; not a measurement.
{"series": "Re adatoms on faces of Au", "what_changes": "the face", "about": "These values are gathered from the members' own records, and the series may have further members that aren't given here. A pair of members is compared in the methods that have both. The methods disagree on it if two put it in opposite orders, each by more than any stated margin, and it's otherwise too close to tell if one is within that margin. Signs are counted likewise. A percentage is null where the mean size is within the margin. Agreement between methods doesn't show that they're right.", "quantities": [{"quantity": "adsorption energy, in eV", "methods_and_checks": ["Plane-wave PAW in the DFT code. Sites and paths were searched on a learned potential that was corrected to each member's first method, and were converged in every semilocal one, while any hybrid's values are single points. An adsorption energy is from the clean slab and the free atom, and is negative where the atom binds. Against 26 measured adsorption energies of metal atoms, nearly all on metals, r²SCAN+rVV10's median error is 26% (0.53 eV; always guessing the measured median gives 15%), and it binds too strongly in 21. That misses our mark of 10%."], "members": [{"member": "Au(100)", "note": "Its own record lists a doubt, and the adatom is only metastable on the surface. A rearranged structure has an adsorption energy of -4.54 eV in r²SCAN+rVV10.", "r²SCAN+rVV10": -3.913, "PBEsol": -4.319, "RPBE": -3.036}, {"member": "Au(111)", "r²SCAN+rVV10": -3.056, "PBEsol": -3.307, "RPBE": -2.234}], "agreement": {"margin": 0.02, "all methods": {"on_each_member's_sign": {"agree": 2, "disagree": 0}, "on_each_pair's_order": {"agree": 1, "disagree": 0}}, "PBEsol against r²SCAN+rVV10": {"on_each_member's_sign": {"agree": 2, "disagree": 0}, "on_each_pair's_order": {"agree": 1, "disagree": 0}, "mean_difference": -0.329, "mean_absolute_difference_as_percent_of_the_mean_size": 9.4, "mean_absolute_difference_in_changes_between_members_as_percent_of_their_mean_size": 18.1}, "RPBE against r²SCAN+rVV10": {"on_each_member's_sign": {"agree": 2, "disagree": 0}, "on_each_pair's_order": {"agree": 1, "disagree": 0}, "mean_difference": 0.849, "mean_absolute_difference_as_percent_of_the_mean_size": 24.4, "mean_absolute_difference_in_changes_between_members_as_percent_of_their_mean_size": 6.4}}}]}